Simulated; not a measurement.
{"formula": "Cu2MnInS4", "space_group": "I-42m", "property": "lattice thermal conductivity", "of": {"temperature_K": 300}, "method": {"name": "the phonons' Boltzmann equation with three-phonon, four-phonon and isotope scattering but none by electrons or spins, and wave-like tunnelling between branches, on forces from r²SCAN", "program": "The DFT code, phono3py 4.13 and FourPhonon 1.3, with our own scripts for the force constants", "known_error": "In our test on six metals, against the lattice's part in published calculations that have the electrons' scattering, three came within 15% and three were about 2 to 4 times too high, and four carbides and nitrides that we checked for their high values were 4 to 9 times too high."}, "notes": ["The conductivity is a mean over directions, for the perfect lattice as it is at 0 K, whether or not that survives to this temperature.", "The force constants were fitted to the forces in 140 randomly displaced supercells, without the long-range forces of Born charges, which need a gap.", "The forces are those of the ferromagnetic state that was calculated, at 0 K. Heat that the spins carry is left out, and so is their scattering of phonons. That scattering would lower the lattice's part, above all where the spins are disordered.", "In r²SCAN the crystal has no gap, or one of under 0.1 eV. Heat that electrons carry, which is most of a good metal's, is left out, and so is their scattering of phonons. In our test, InAs, InSb and black phosphorus, whose calculated gaps are under 0.1 eV, came within 13% of their measured conductivities. Cu, TiC and θ-TaN came within 15% of the lattice's part in published calculations that have that scattering, but W was 4 times as high. Al was about 2 to 3.5 times as high as published even without it. TiN, HfN, TaC and NbC, which were checked for their high values, were 4 to 9 times as high as published lattice parts.", "The strongest bonds set the cubic forces' share, which says little of a loosely held atom.", "The carriers' medians are weighted by the heat that each mode carries, and that of the free path needn't be the product of the other two. These medians follow whichever modes still carry the heat, so more scattering can raise them.", "Branches are counted from the lowest at each wavevector.", "The phonons' mesh has 1,210 wavevectors, and a listed mode's share of the heat is that of all its equivalent wavevectors together. The modes nearest Γ also stand for the longer waves that the mesh misses, so their shares, and those of the lowest frequencies, depend on the mesh. The four-phonon rates are sampled at random, so the lifetime and share of a mode that is scattered mostly that way can be far off.", "Tunnelling between branches is in the conductivity, and is left out of the shares of the heat and of the medians.", "The grains' walls are taken to scatter every phonon. The values by axis within one grain include tunnelling.", "The crystal is taken as perfectly ordered, and any mixing of its elements on one kind of site, as in a solid solution, would usually lower the conductivity, and greatly if their masses differ widely.", "The heat capacity and the diffusivity too are the vibrations' alone.", "The supercells' electrons are smeared by 0.2 eV, which weakens any anomaly that comes from the Fermi surface.", "Wavevectors q are in the reciprocal axes of the conventional cell.", "The remaining notes are on the crystal's structure and ground state.", "Without a U, r²SCAN can turn an insulating sulfide or selenide with moments into a metal, as r²SCAN did GaV₄S₈ in our tests, though most such metals had no gap in HSE06 either.", "r²SCAN can give a metal moments that are too large, or that the real one lacks, and can choose the wrong order."], "caution": "Some of these results are doubtful; see the notes after them.", "structure": {"cell": {"a": 5.453, "c": 10.813}, "sites": [["Cu", "4d", 0, 0.5, 0.25], ["Mn", "2a", 0, 0, 0], ["In", "2b", 0, 0, 0.5], ["S", "8i", 0.2402, 0.2402, 0.1353]], "relaxed_in": "r²SCAN", "starting_structure": "a calculated one from the Alexandria database"}, "values": {"conductivity_W_per_m_K": 11, "conductivity_by_axis_W_per_m_K": {"a": 12, "b": 12, "c": 10}, "isotopically_pure_conductivity_W_per_m_K": 11, "conductivity_in_100_nm_grains_W_per_m_K": 4.6, "conductivity_by_axis_within_one_100_nm_grain_W_per_m_K": {"a": 4.9, "b": 4.9, "c": 4.2}, "frequency_below_which_heat_is_carried_in_100_nm_grains_cm-1": {"50%": 52, "90%": 106}, "percent_of_heat_by_the_lowest_three_branches_in_100_nm_grains": 78, "lattice_thermal_diffusivity_mm2_per_s": 6.0, "isochoric_heat_capacity_MJ_per_m3_K": 1.88, "heat_carriers": {"median_free_path_nm": 170, "median_speed_km_per_s": 2.3, "median_lifetime_ps": 66, "percent_of_heat_capacity_that_carries_half_the_heat": 0.78}, "frequency_below_which_heat_is_carried_cm-1": {"50%": 40, "90%": 71}, "percent_of_heat_by_frequency_cm-1": {"0 to 20": 10, "20 to 30": 20, "30 to 40": 19, "40 to 50": 22, "50 to 60": 14, "60 to 70": 6, "70 to 80": 3, "80 to 90": 2, "90 to 100": 1, "over 100": 5}, "percent_of_heat_by_branch": {"1": 30, "2": 36, "3": 25, "4": 1, "5": 2, "6": 1, "7 to 24": 5}, "modes_that_carry_the_most_heat": [{"branch": 3, "at": "q = (1/11, 0, 0)", "equivalent_wavevectors": 4, "frequency_cm-1": 25, "speed_km_per_s": 4.5, "lifetime_ps": 180, "percent_of_heat": 4.8}, {"branch": 3, "at": "q = (1/11, 0, 1/5)", "equivalent_wavevectors": 8, "frequency_cm-1": 40, "speed_km_per_s": 4.6, "lifetime_ps": 88, "percent_of_heat": 4.6}, {"branch": 2, "at": "q = (1/11, 0, 0)", "equivalent_wavevectors": 4, "frequency_cm-1": 15, "speed_km_per_s": 2.7, "lifetime_ps": 310, "percent_of_heat": 3.1}, {"branch": 3, "at": "q = (1/11, 1/11, 1/5)", "equivalent_wavevectors": 8, "frequency_cm-1": 50, "speed_km_per_s": 4.6, "lifetime_ps": 66, "percent_of_heat": 3.1}, {"branch": 2, "at": "q = (1/11, 0, 1/5)", "equivalent_wavevectors": 8, "frequency_cm-1": 22, "speed_km_per_s": 2.6, "lifetime_ps": 180, "percent_of_heat": 3.0}, {"branch": 3, "at": "q = (1/11, 1/11, 0)", "equivalent_wavevectors": 4, "frequency_cm-1": 39, "speed_km_per_s": 4.8, "lifetime_ps": 110, "percent_of_heat": 3.0}, {"branch": 1, "at": "q = (1/11, 0, 0)", "equivalent_wavevectors": 4, "frequency_cm-1": 15, "speed_km_per_s": 2.6, "lifetime_ps": 260, "percent_of_heat": 2.3}, {"branch": 3, "at": "q = (0, 0, 1/5)", "equivalent_wavevectors": 2, "frequency_cm-1": 28, "speed_km_per_s": 4.4, "lifetime_ps": 120, "percent_of_heat": 1.8}], "heat_capacity_weighted_anharmonic_linewidth_percent_of_frequency": 1.8, "cubic_forces_at_classical_thermal_displacements_percent_of_harmonic": 23, "four_phonon_percent_of_heat_carrying_phonons_scattering": 21, "tunnelling_percent_of_conductivity": 1}, "ground_state": {"method": "r²SCAN", "program": "dft", "energy_above_hull_meV_per_atom": 7, "magnetic_order": "ferromagnetic"}, "notes_on_the_results": {"notes": ["Its phonons live so long that scattering by electrons, which is left out, may well dominate. So the conductivity may be several times too high, and fall too fast with temperature.", "The conductivity would be 27% higher without four-phonon scattering, and unchanged in the relaxation-time approximation.", "Our own correction for the longest sound waves, which phono3py's mesh samples poorly, gives 13% of the conductivity.", "By the fitted force constants, the lowest optical mode at Γ is 79 cm⁻¹, moving the atoms mostly perpendicular to c, with 44% of its kinetic energy on Cu, 32% on In and 17% on S; and the lowest mode of the waves that double the cell, at q = (1/2, 0, 1/2), is 53 cm⁻¹, with 47% of its kinetic energy on In, 31% on Cu and 21% on S. A mode can be low because its atoms are heavy, so these shares needn't show which atom is held most loosely.", "A separate calculation of its harmonic spectrum, by frozen waves, found no imaginary mode at its own wavevectors.", "The remaining notes are on the crystal's structure and ground state.", "The Mn ions lie on a symmetry axis and, by a rough count from the net moment, may have their d level partly filled. Uniform strains that split it led to no clearly lower state, but no run started from a Jahn–Teller distortion that alternates from ion to ion. So r²SCAN could have missed a gap that needs such a distortion, or an order of the orbitals or charges."]}, "run_times": {"this_property": ["Drawing of randomly displaced supercells: 1 s on 4 vCPUs (AMD EPYC).", "r²SCAN single point, 144 runs (spin-polarised): from 14 s (24 atoms, 32 k-points) to 89 s (40 atoms, 72 k-points) on 16 vCPUs, summing to 84 min.", "phono3py and FourPhonon, phonon Boltzmann transport with three-phonon scattering and randomly sampled four-phonon processes, after a fit of force constants to given forces (8 atoms, 1,210 three-phonon q-points): 5.9 min on 16 vCPUs (AMD EPYC).", "Together these used 24 vCPU-hours."]}}